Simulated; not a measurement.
{"formula": "La2Pd5Ga5", "space_group": "Pmmm", "property": "Bader charges", "method": {"name": "r²SCAN, with Bader's analysis of the density", "program": "our DFT code", "known_error": "In our tests on over 100 crystals, our DFT code's and VASP's mean charges of an element differed by 0.01 e in the median, and by about 0.3 e at most, in perchlorates, where our DFT code's match a calculation with all the electrons."}, "notes": ["Sites are numbered by element in the order of the structure's list, and are given only where an element's atoms differ by 0.05 e or more.", "A Bader charge is not an oxidation state: in a salt it's usually smaller, and in an alloy it also counts how the atoms share the space.", "Our own script averages the atoms' charges, and gives any maximum of the density on a bond between two like atoms of a non-metal or metalloid to those atoms.", "Electrons between the atoms, as in an electride, count as an atom's unless the density has a maximum there."], "values": {"mean_charges_e": {"La": 1.56, "Pd": -0.68, "Ga": 0.06}, "charges_of_unlike_sites_e": {"Pd1": -0.63, "Pd2": -0.66, "Pd3": -0.73, "Ga1": -0.06, "Ga2": 0.09}, "mean_basin_volumes_Å3": {"La": 21.5, "Pd": 19.0, "Ga": 16.5}}, "structure": {"cell": {"a": 4.332, "b": 5.387, "c": 9.452}, "sites": [["La", "1a", 0, 0, 0], ["La", "1g", 0, 0.5, 0.5], ["Pd", "1d", 0.5, 0, 0.5], ["Pd", "2q", 0, 0, 0.3133], ["Pd", "2r", 0, 0.5, 0.1645], ["Ga", "1f", 0.5, 0.5, 0], ["Ga", "4v", 0.5, 0.2534, 0.2603]], "relaxed_in": "r²SCAN", "starting_structure": "a calculated one from the Alexandria database"}, "ground_state": {"method": "r²SCAN", "program": "our DFT code", "energy_above_hull_meV_per_atom": 36, "magnetic_order": "none"}, "run_times": {"this_property": ["Our DFT code, r²SCAN single point with Bader charges (12 atoms, 392 k-points): 54 s on 4 vCPUs (AMD EPYC)."]}}